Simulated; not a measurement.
{"formula": "CuNiF4", "space_group": "Cmmm", "property": "magnetic ground state among collinear orders", "method": {"name": "r²SCAN+U (U = 2.4 eV on Ni)", "program": "dft", "known_error": "On oxides and halides with a U in our tests, it told rightly whether a magnet has a net moment or is an antiferromagnet in 158 of 184, missed measured ordered moments by 0.3 μB on average, and gave an order to 10 of 11 that really have none. Its competing phases and elements may have used any of our builds. Put on one zero, their energies agreed within 0.13 meV per atom in nine of ten, but about one magnetic run in fifty ended in another state."}, "notes": ["The moments are spins alone, and a site's is that within a sphere whose radius is about 0.4 of its atom's shortest bond."], "caution": "Some of these results are doubtful; see the notes after them.", "structure": {"cell": {"a": 6.375, "b": 6.592, "c": 3.171}, "sites": [["Cu", "2a", 0, 0, 0], ["Ni", "2c", 0.5, 0, 0.5], ["F", "4g", 0.2981, 0, 0], ["F", "4j", 0, 0.2029, 0.5]], "relaxed_in": "r²SCAN+U (U = 2.4 eV on Ni)", "starting_structure": "a calculated one from the Open Quantum Materials Database"}, "values": {"magnetic_order": "ferrimagnetic", "kind_of_order_is_decided_in_this_method": true, "net_moment_μB_per_formula_unit": 1.0, "magnetisation_T": 0.17, "site_moments_μB": {"Cu": -0.78, "Ni": 1.73}, "list_of_orders": [{"order": "the ground state's order (spins opposed in none of the Cu–Cu pairs at 3.19 Å, all of the Cu–Ni pairs at 3.56 Å and all at 3.66 Å)", "energy_meV_per_magnetic_atom": -24}, {"order": "spins opposed in none of the Cu–Cu pairs at 3.19 Å, all of the Cu–Ni pairs at 3.56 Å and none at 3.66 Å", "energy_meV_per_magnetic_atom": -17.4}, {"order": "spins opposed in half of the Cu–Cu pairs at 3.19 Å, 3/4 of the Cu–Ni pairs at 3.56 Å and 1/4 at 3.66 Å", "energy_meV_per_magnetic_atom": -15.8}, {"order": "spins opposed in all of the Cu–Cu pairs at 3.19 Å, half of the Cu–Ni pairs at 3.56 Å and half at 3.66 Å", "energy_meV_per_magnetic_atom": -14.4}, {"order": "parallel spins", "energy_meV_per_magnetic_atom": 0}]}, "ground_state": {"method": "r²SCAN+U", "program": "dft", "energy_above_hull_meV_per_atom": 28}, "notes_on_the_results": {"notes": ["By their coarse meshes of k-points, the list's energies can be several meV off.", "Another structure of this formula, one built by analogy with a form of LiCoF₄, in space group P2_1/c, lies 21 meV per atom below the crystal.", "Spins are parallel out to 3.17 Å, and opposed in all of the Cu–Ni pairs at 3.56 Å and in all at 3.66 Å.", "This is the lowest state found from 11 collinear starts. The list's distances and energies, per Cu or Ni atom, are from rougher runs with fewer k-points, on the structure relaxed from parallel spins. With the two compared states relaxed and with the full k-points, this state lies 24 meV per Cu or Ni atom below parallel spins. The list leaves out further states, from −15.2 up.", "The electrons with a U may settle in several states, and this is the lowest that a search found in this cell.", "The crystal has moments on Cu, which has no U, and in our tests on such compounds the gap in r²SCAN+U was typically a third of HSE06's."]}}